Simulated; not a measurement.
{"series": "Loss of a proton from M(III) with 1 × oxalate, at a net charge of 0", "what_changes": "the element M", "about": "These values are gathered from the members' own records, and the series may have further members that aren't given here. A pair of members is compared in the methods that have both. The methods disagree on it if two put it in opposite orders, each by more than any stated margin, and it's otherwise too close to tell if one is within that margin. Signs are counted likewise. A percentage is null where the mean size is within the margin. Agreement between methods doesn't show that they're right.", "quantities": [{"quantity": "pKa, with 12 outer waters", "methods_and_checks": ["Single points in def2-TZVPD and SMD water, with any CCSD(T) in a local approximation (DLPNO) and near its basis limit, on B3LYP-D4's structures and vibrations of the lowest forms that a learned potential proposed, at 25 °C. Any CCSD(T) has ωB97M-V's outer waters. All methods share their arrangements, which scatter by about 6 kJ/mol a solute, so small differences between members may be chance. Against 183 pKa values of complexes and oxoacids that were measured, or follow from measured constants, ωB97M-V's values with 12 outer waters were 1.6 powers of ten off on average (26% of their mean size), with a mean error of −0.3. The other methods' average misses were: PBE0-D3(BJ) 2.2, r²SCAN-D4 2.6, CCSD(T) 2.1 (on 81). Between like-charged cases that differ only in the ion or the ligand, the 1548 changes were off by 55% of their measured mean size, and 90% of the 1221 of a power of ten or more had the right sign. Within one oxidation state, the 563 changes were off by 80% of their measured mean size, and 85% of the 362 of a power of ten or more had the right sign. The check of ωB97M-V, whose marks were 2 powers of ten, 50% and 85%, was missed. "], "members": [{"member": "B", "note": "[B(C₂O₄)(OH)(H₂O)] ⇌ [B(C₂O₄)(OH)₂]⁻ + H⁺. Its record lists a doubt.", "ωB97M-V": 0.4, "PBE0-D3(BJ)": 2.2, "r²SCAN-D4": 0.9, "CCSD(T)": 1.0}, {"member": "As", "note": "[As(C₂O₄)(OH)(H₂O)] ⇌ [As(C₂O₄)(OH)₂]⁻ + H⁺.", "ωB97M-V": -2.2, "PBE0-D3(BJ)": -3.8, "r²SCAN-D4": -4.1}, {"member": "Sb", "note": "[Sb(C₂O₄)(OH)(H₂O)] ⇌ [Sb(C₂O₄)(OH)₂]⁻ + H⁺.", "ωB97M-V": 2.9, "PBE0-D3(BJ)": 2.2, "r²SCAN-D4": 1.9, "CCSD(T)": 3.9}], "agreement": {"margin": 0.5, "all methods": {"on_each_member's_sign": {"agree": 2, "disagree": 0, "too_close_to_tell": 1}, "on_each_pair's_order": {"agree": 2, "disagree": 0, "too_close_to_tell": 1}}, "PBE0-D3(BJ) against ωB97M-V": {"on_each_member's_sign": {"agree": 2, "disagree": 0, "too_close_to_tell": 1}, "on_each_pair's_order": {"agree": 2, "disagree": 0, "too_close_to_tell": 1}, "mean_difference": -0.167, "mean_absolute_difference_as_percent_of_the_mean_size": 74.5, "mean_absolute_difference_in_changes_between_members_as_percent_of_their_mean_size": 66.7}, "r²SCAN-D4 against ωB97M-V": {"on_each_member's_sign": {"agree": 2, "disagree": 0, "too_close_to_tell": 1}, "on_each_pair's_order": {"agree": 3, "disagree": 0}, "mean_difference": -0.8, "mean_absolute_difference_as_percent_of_the_mean_size": 61.8, "mean_absolute_difference_in_changes_between_members_as_percent_of_their_mean_size": 47.1}, "CCSD(T) against ωB97M-V": {"on_each_member's_sign": {"agree": 1, "disagree": 0, "too_close_to_tell": 1}, "on_each_pair's_order": {"agree": 1, "disagree": 0}, "mean_difference": 0.8, "mean_absolute_difference_as_percent_of_the_mean_size": 48.5, "mean_absolute_difference_in_changes_between_members_as_percent_of_their_mean_size": 16.0}}}, {"quantity": "pKa, with no outer waters", "methods_and_checks": ["Single points in def2-TZVPD and SMD water, with any CCSD(T) in a local approximation (DLPNO) and near its basis limit, on B3LYP-D4's structures and vibrations of the lowest forms that a learned potential proposed, at 25 °C. Each species' form was chosen by ωB97M-V, allowing for outer waters, and so needn't be its lowest without them, or in another method. Against 184 pKa values of complexes and oxoacids that were measured, or follow from measured constants, ωB97M-V's values with no outer waters were 3.7 powers of ten off on average (61% of their mean size), with a mean error of −1.6. The other methods' average misses were: PBE0-D3(BJ) 3.7, r²SCAN-D4 3.6, LC-ωPBE-D3(BJ) 3.8, CCSD(T) 4.3 (on 98). Between like-charged cases that differ only in the ion or the ligand, the 1583 changes were off by 91% of their measured mean size, and 87% of the 1256 of a power of ten or more had the right sign. Within one oxidation state, the 564 changes were off by 118% of their measured mean size, and 85% of the 363 of a power of ten or more had the right sign. The check of ωB97M-V, whose marks were 2 powers of ten, 50% and 85%, was missed. "], "members": [{"member": "B", "note": "[B(C₂O₄)(OH)(H₂O)] ⇌ [B(C₂O₄)(OH)₂]⁻ + H⁺. Its record lists a doubt.", "ωB97M-V": -7.6, "PBE0-D3(BJ)": -5.1, "r²SCAN-D4": -6.0, "LC-ωPBE-D3(BJ)": -5.2, "CCSD(T)": -5.2}, {"member": "As", "note": "[As(C₂O₄)(OH)] + H₂O ⇌ [As(C₂O₄)(OH)₂]⁻ + H⁺.", "ωB97M-V": 1.6, "PBE0-D3(BJ)": 3.8, "r²SCAN-D4": 2.0, "LC-ωPBE-D3(BJ)": 4.4, "CCSD(T)": 5.4}, {"member": "Sb", "note": "[Sb(C₂O₄)(OH)(H₂O)] ⇌ [Sb(C₂O₄)(OH)₂]⁻ + H⁺.", "ωB97M-V": 0.9, "PBE0-D3(BJ)": 3.4, "r²SCAN-D4": 2.2, "LC-ωPBE-D3(BJ)": 3.3, "CCSD(T)": 3.5}], "agreement": {"margin": 0.5, "all methods": {"on_each_member's_sign": {"agree": 3, "disagree": 0}, "on_each_pair's_order": {"agree": 2, "disagree": 0, "too_close_to_tell": 1}}, "PBE0-D3(BJ) against ωB97M-V": {"on_each_member's_sign": {"agree": 3, "disagree": 0}, "on_each_pair's_order": {"agree": 2, "disagree": 0, "too_close_to_tell": 1}, "mean_difference": 2.4, "mean_absolute_difference_as_percent_of_the_mean_size": 71.3, "mean_absolute_difference_in_changes_between_members_as_percent_of_their_mean_size": 3.3}, "r²SCAN-D4 against ωB97M-V": {"on_each_member's_sign": {"agree": 3, "disagree": 0}, "on_each_pair's_order": {"agree": 2, "disagree": 0, "too_close_to_tell": 1}, "mean_difference": 1.1, "mean_absolute_difference_as_percent_of_the_mean_size": 32.7, "mean_absolute_difference_in_changes_between_members_as_percent_of_their_mean_size": 13.0}, "LC-ωPBE-D3(BJ) against ωB97M-V": {"on_each_member's_sign": {"agree": 3, "disagree": 0}, "on_each_pair's_order": {"agree": 3, "disagree": 0}, "mean_difference": 2.53, "mean_absolute_difference_as_percent_of_the_mean_size": 75.2, "mean_absolute_difference_in_changes_between_members_as_percent_of_their_mean_size": 4.3}, "CCSD(T) against ωB97M-V": {"on_each_member's_sign": {"agree": 3, "disagree": 0}, "on_each_pair's_order": {"agree": 3, "disagree": 0}, "mean_difference": 2.93, "mean_absolute_difference_as_percent_of_the_mean_size": 87.1, "mean_absolute_difference_in_changes_between_members_as_percent_of_their_mean_size": 15.2}}}]}